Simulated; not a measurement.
{"property": "capture of carriers at a defect's level", "host": "β-Si₃N₄", "formula": "Si3N4", "space_group": "P6_3/m", "defect": "Se on a site of N", "symbol": "Se_N", "level": "(-1/-2)", "lies_on": "site 2 of N's 2 kinds (3 Si at a mean 1.74 Å in the crystal)", "method": "Every value is calculated by DFT, and not measured, in our plane-wave PAW DFT code. Each is under its method's name: the screened hybrid HSE06; DD-r²SCAN, which is r²SCAN with a share of 1/ε∞ = 0.248 of unscreened exact exchange; the middle-range hybrid HISS; or plain r²SCAN, whose gap is too narrow. The cell has 168 sites, on r²SCAN's lattice, with one mean-value k-point and smooth cutoffs centred on 480 eV (HSE06 and HISS) and 510 eV (DD-r²SCAN and r²SCAN). Each charge's start came from a search of many sites, shapes and spins in r²SCAN and HSE06. HSE06 relaxed those starts. To find two states that a downhill path joins, one charge's structure is then given the other charge and relaxed. Each method relaxed both states at those spins, and followed each along the line through the minima, with closed shells kept unpolarised. Lower electronic states were searched for at both minima's structures, and not at the other points. The points take a looser SCF tolerance than the default, which moved a test's energy by under 0.2 meV. Where the carrier leaves its orbital on the defect, the difference of the two curves is extended as a straight line. Levels have Kumagai and Oba's correction (Phys. Rev. B 89, 195205), and count from that method's own band edges. The ions beyond the cell are added, as a second vibration that a point charge displaces, to the relaxation energies, Huang–Rhys factors, light, barriers and cross-sections. Cross-sections follow Alkauskas, Yan and Van de Walle (Phys. Rev. B 90, 075202), on each method's anharmonic curves. All take HSE06's electron–phonon coupling with the bands within 26 meV of the edge, uncorrected for the cell's charge, and a point charge's Sommerfeld factor at HSE06's harmonic mean mass. That analysis is by our own code. There is no spin–orbit coupling, dispersion term, vibrational entropy or narrowing of the gap by vibrations.", "lab_check": {"result": "This kind missed most of the marks that were set before it was compared with measurements. Only its levels passed. The figures are HSE06's, mostly for Si, Ge and GaN, and no gate oxide or silicon nitride was checked.", "levels": "Passed in HSE06 and DD-r²SCAN, and missed in the other two. 55 of 57 were found, and missed by 0.13 eV on average (10% of the gap), and by up to 0.67. DD-r²SCAN's missed by 0.13, HISS's by 0.18 and r²SCAN's by 0.28. Differences within a host missed by 0.14 eV, which is 90% of their mean size, though those over 0.2 eV had the right sign in 93% of pairs. The only three in oxides (Ga₂O₃ and ZnO) were all about 0.4 eV too shallow (34 to 71% of their depth). HSE06's gaps of GaN and AlN are 8% too narrow, and the other hybrids' 5 to 16% too wide. Oxides' gaps may be further off.", "relaxation_energies": "Missed. 20 were too large by 0.17 eV on average (53% of the measured mean), as an offset and not a factor, and the other hybrids' were larger still. In GaN about 0.07 eV of that comes from how the measured ones are defined. Changes within a host were good to 28%, and those over 0.1 eV had the right sign in 96% of pairs. Ten phonon energies were 37% too low, largely as they leave out the ions beyond the cell.", "light": "Missed. All 16 energies were too low, by 0.45 eV on average (17%; DD-r²SCAN's missed by 12% and HISS's by 11%) and by up to 1.3 in ZnO, though changes over 0.2 eV within a host all had the right sign. Ten widths in GaN were within 11% on average, but their order was unreliable.", "cross_sections": "Missed badly. 30 of 44 got a value. The 16 that release under three times their relaxation energy were off by a median factor of 10, and by up to 10⁵. The other 14 were off by a median factor of about 6,000, and by up to 10¹⁰ or more, nearly all too low, as were all 7 at attractive centres.", "barriers": "Missed. The cross-sections' own had a value for only 11, which missed by 0.02 eV on average, or as much as their size. Of the 16 classical barriers on the curves, 8 were under 0.1 eV, and the rest were 0.12 to 2.3 eV. So a high barrier or a small cross-section here doesn't show that the real capture is slow."}, "known_error": "A random sample, of 69 levels of 25 defects, was repeated in HSE06 in a cell about twice as large, at one k-point. In gaps over 2 eV the levels moved by 0.3% of the gap on average, the relaxation energies by 1.5% of their mean and the barriers by 5% of theirs. In narrower gaps those were 1.3%, 7% and 27%, the last mostly in a few cases. Cross-sections typically moved under twofold, but at worst by over 10⁵ (in Ge). By the later, fuller set of those repeats, about one in nine distances between the minima, and one in seven Huang–Rhys factors, moved by 10% or more. Searching 26 crossings in all coordinates changed their barriers by about 20% of their mean, and lowered 5 by over 0.1 eV. In a small cell, VASP's HSE06 repeated 172 sums of the two relaxation energies to 0.3% of their mean in the wider gaps, and to 0.5% in the narrower. In one more it ended in another electronic state, and was 55% higher. A barrier that rests on an extended curve is rough. Searching 47 defects again, with three times the random moves, found a state that was over 0.1 eV lower at 5 of their 154 stable charges (3%), all in oxides.", "definitions": "Q is the mass-weighted distance along the straight line from the higher charge's minimum (x = 0) to the lower's (x = 1). A charge's relaxation energy is its energy at the other's structure above its own minimum. Its phonon energy is from the cell's curvature along Q about that minimum, and its Huang–Rhys factor counts the phonons in its relaxation. A barrier on the curves is the least classical energy at which the two states meet, with the carrier at its band's edge. Tunnelling or a crossing off the line can make a real activation energy far lower, and a repulsive centre's field adds to it. Marcus's is (released − λ)²/4λ, for the mean relaxation energy λ, where the two are within twofold. A capture is inverted if it releases more than the final charge's relaxation energy. Light's energies are vertical ones, between the level and that band's edge. They're given where they lie in the gap and both charges keep the carrier on the defect, and don't show that it glows. A width is at half height, for a Gaussian. It takes one vibration along the line for all those in the cell, and so is narrower than they would give wherever soft and stiff ones both take part. A cross-section is for direct capture by many phonons alone, into one final structure, and is the coefficient over √(3kT/m), with the density-of-states mass. It leaves out capture through excited or hydrogen-like states, other vibrations, Auger capture and light, so a real one can be far larger. The carrier is taken to be in its band, though many oxides trap holes by themselves. A host's atom between the sites, with an empty site beside it, has sometimes just swung aside by about 1 Å, with its bonds whole. A small v is a vacancy.", "notes_with_values_in_HSE06_unless_they_name_another_method": ["Some of these results are doubtful; see the notes after them."], "band_gap_eV": {"HSE06": 5.77, "DD-r²SCAN": 6.95, "HISS": 6.62, "r²SCAN": 4.99}, "level_above_valence_band_eV": {"HSE06": 4.26, "DD-r²SCAN": 4.86, "HISS": 4.93, "r²SCAN": 3.57}, "distance_between_the_minima_u½Å": {"HSE06": 4.34, "DD-r²SCAN": 4.32, "HISS": 4.31, "r²SCAN": 4.36}, "longest_move_of_an_atom_Å": {"HSE06": 0.41, "DD-r²SCAN": 0.41, "HISS": 0.41, "r²SCAN": 0.41}, "part_of_each_relaxation_energy_from_ions_beyond_the_cell_eV": 0.21, "states": [{"charge": -1, "net_spin_μB": 0, "structure_in_HSE06": "One Se lies between the sites, with 3 Si at 2.22 to 2.52 Å and 2 N at 2.81 to 2.82 Å. A 3-fold site of N is empty, 1.74 Å from the Se.", "relaxation_energy_eV": {"HSE06": 1.05, "DD-r²SCAN": 1.13, "HISS": 1.17, "r²SCAN": 1.01}, "phonon_energy_meV": {"HSE06": 21, "DD-r²SCAN": 22, "HISS": 22, "r²SCAN": 21}, "Huang_Rhys_factor": {"HSE06": 42.0, "DD-r²SCAN": 44.0, "HISS": 45.0, "r²SCAN": 39.0}}, {"charge": -2, "net_spin_μB": 1, "structure_in_HSE06": "One Se lies between the sites, with 5 Si at 2.33 to 3.00 Å and 5 N at 2.78 to 3.01 Å. A 3-fold site of N is empty, 1.99 Å from the Se.", "relaxation_energy_eV": {"HSE06": 1.19, "DD-r²SCAN": 1.28, "HISS": 1.28, "r²SCAN": 1.19}, "phonon_energy_meV": {"HSE06": 23, "DD-r²SCAN": 24, "HISS": 24, "r²SCAN": 23}, "Huang_Rhys_factor": {"HSE06": 44.0, "DD-r²SCAN": 46.0, "HISS": 46.0, "r²SCAN": 45.0}}], "electron_capture": {"reaction": "Se_N(-1) + e⁻ → Se_N(-2)", "centre": "repulsive", "energy_released_eV": {"HSE06": 1.51, "DD-r²SCAN": 2.1, "HISS": 1.69, "r²SCAN": 1.42}, "barrier_rests_on_an_extended_curve_in": "HSE06, DD-r²SCAN, HISS and r²SCAN", "barrier_on_the_curves_eV": {"HSE06": 0.03, "HISS": 0.04, "r²SCAN": 0.02}, "Marcus's_barrier_eV": {"HSE06": 0.03, "DD-r²SCAN": 0.16, "HISS": 0.05, "r²SCAN": 0.02}, "emitted_light_eV": {"HSE06": 0.32, "DD-r²SCAN": 0.82, "HISS": 0.42, "r²SCAN": 0.24}, "its_width_at_0_K_eV": {"DD-r²SCAN": 0.5}, "absorbed_light_that_frees_the_carrier_eV": {"HSE06": 2.56, "DD-r²SCAN": 3.23, "HISS": 2.86, "r²SCAN": 2.43}, "direct_multiphonon_cross_section_at_300_K_cm²": {"HSE06": 1.6e-17, "DD-r²SCAN": 6.2e-19, "HISS": 1e-17, "r²SCAN": 2.2e-17}, "its_range_among_the_hybrids_in_decades": 1.4, "in_HSE06": {"coupling_eV_per_u½Å": 0.022, "coupling_taken_at": "Se_N(-2)", "Sommerfeld_factor_at_300_K": 0.0019, "coefficient_at_300_K_cm³_per_s": 2.2e-10, "cross_section_cm²": {"150 K": 2e-18, "450 K": 4.1e-17}, "its_activation_energy_near_300_K_eV": 0.07}}, "hole_capture": {"reaction": "Se_N(-2) + h⁺ → Se_N(-1)", "centre": "attractive", "energy_released_eV": {"HSE06": 4.26, "DD-r²SCAN": 4.86, "HISS": 4.93, "r²SCAN": 3.57}, "barrier_on_the_curves_eV": {"HSE06": "over 2.5", "DD-r²SCAN": "over 2.5", "HISS": "over 2.5", "r²SCAN": "over 2.5"}, "Marcus's_barrier_eV": {"HSE06": 2.2, "DD-r²SCAN": "over 2.5", "HISS": "over 2.5", "r²SCAN": 1.39}, "emitted_light_eV": {"HSE06": 3.21, "DD-r²SCAN": 3.72, "HISS": 3.77, "r²SCAN": 2.56}, "its_width_at_0_K_eV": {"HSE06": 0.47, "DD-r²SCAN": 0.48, "HISS": 0.49, "r²SCAN": 0.45}, "absorbed_light_that_frees_the_carrier_eV": {"HSE06": 5.45, "DD-r²SCAN": 6.13, "HISS": 6.21, "r²SCAN": 4.75}, "doubts_on_the_cross_section": "In HSE06 the capture releases over three times its relaxation energy, where one vibration gives far too little, and other routes usually take over. An attractive centre often captures much faster through its hydrogen-like states.", "direct_multiphonon_cross_section_at_300_K_cm²": {"HSE06": "under 1e-24", "DD-r²SCAN": "under 1e-24", "HISS": "under 1e-24", "r²SCAN": "under 1e-24"}, "in_HSE06": {"coupling_eV_per_u½Å": 0.014, "coupling_taken_at": "Se_N(-1)", "Sommerfeld_factor_at_300_K": 41.0}}, "agreement_between_methods": {"the_level_lies": {"in the gap's upper half": "HSE06, DD-r²SCAN, HISS and r²SCAN"}, "the_lower_barrier_on_the_curves_is": {"the electron's": "HSE06, DD-r²SCAN, HISS and r²SCAN"}, "the_electron's_capture_is": {"inverted": "HSE06, DD-r²SCAN, HISS and r²SCAN"}, "the_hole's_capture_is": {"inverted": "HSE06, DD-r²SCAN, HISS and r²SCAN"}, "range_of_λ_among_the_hybrids_as_percent_of_its_mean": 9}, "atoms_in_HSE06": {"orbital_that_takes_the_carrier": "By Löwdin's projections at x = 0.5 and one k-point, which can make like atoms differ, it has 35% on Si3 (mostly p), 16% on Se1 (mostly p), 8% on Si2 (mostly p), 8% on Si1 (mostly p) and 7% on N1 (mostly p), and 2% on the half of the atoms that is furthest from the defect.", "bonds_and_near_distances_that_change_most_Å_from_-1_to_-2": ["Si2–Se1 2.519 → 2.814", "Si4–Se1 2.886 → 2.753", "Si1–Se1 2.487 → 2.360", "Si3–Se1 2.223 → 2.333", "Si3–N2 1.741 → 1.803", "Si3–N1 1.733 → 1.787"], "columns": "atom | place at x = 0, in Å from the defect's middle | move to x = 1, in Å | moments at x = 0 and 1, in μB | Bader charges likewise", "nearest_atoms": ["Se1 | 0.30 -0.81 -0.01 | 0.18 -0.17 -0.33 | 0.00 0.14 | -1.20 -1.19", "Si1 | 0.57 1.33 -1.23 | 0.00 -0.12 0.04 | 0.00 0.10 | 2.33 2.45", "Si2 | 0.57 1.34 1.26 | -0.04 0.00 -0.01 | 0.00 0.09 | 2.29 2.06", "Si3 | -1.90 -0.51 0.01 | 0.19 0.23 -0.01 | 0.00 0.29 | 2.99 2.42", "N1 | -3.04 0.80 0.01 | -0.09 0.02 0.01 | 0.00 0.07 | -2.38 -2.40", "N2 | -2.01 -1.31 -1.53 | -0.03 0.07 0.04 | 0.00 0.01 | -2.39 -2.39", "N3 | -2.00 -1.30 1.55 | 0.11 0.08 -0.05 | 0.00 0.01 | -2.39 -2.40", "Si4 | 2.99 0.22 0.01 | -0.04 -0.03 0.00 | 0.00 0.02 | 3.18 3.16"]}, "curves_in_HSE06": {"columns": "x | Q in u½Å | the cell's energy in eV above its own minimum, of Se_N(-1) | of Se_N(-2). Brackets mark a point that the curve leaves out, as one charge's electrons are changing their state there or before it, and a dash one that wasn't obtained.", "points": ["-1.44 | -6.25 | 2.611 | –", "-1.09 | -4.72 | 1.419 | –", "-0.74 | -3.22 | 0.623 | –", "-0.39 | -1.68 | 0.160 | (1.636)", "0.00 | 0.00 | 0.000 | 0.982", "0.25 | 1.08 | 0.059 | 0.588", "0.50 | 2.17 | 0.228 | 0.275", "0.75 | 3.25 | 0.492 | 0.072", "1.00 | 4.34 | 0.845 | 0.000", "1.35 | 5.87 | 1.507 | 0.153", "1.69 | 7.34 | 2.374 | 0.608", "2.04 | 8.86 | 3.537 | 1.403", "2.41 | 10.46 | 5.076 | 2.596"]}, "host_crystal": {"primitive_cell_Å": ["0.0000 0.0000 -2.9061", "3.8027 -6.5865 0.0000", "-7.6055 0.0000 0.0000"], "supercell_matrix": [[0, 2, 1], [0, 1, -1], [-4, -1, 0]], "nearest_image_Å": 13.2, "means_over_directions_in_r²SCAN": {"optical_permittivity": 4.02, "static_permittivity": 7.75, "mean_longitudinal_optical_phonon_meV": 130}, "masses_of_one_band_and_valley_in_HSE06": {"electron": {"density_of_states": 0.71, "harmonic_mean": 0.47}, "hole": {"density_of_states": 1.0, "harmonic_mean": 0.96}}}, "notes_on_the_results": {"notes_with_values_in_HSE06_unless_they_name_another_method": ["This Se_N(-1) lies 0.47 eV above the lowest that was found at that charge, which lies on site 1 of N's 2 kinds (3 Si at a mean 1.73 Å in the crystal). The level between the two charges' lowest states, which needs a change of site, is at 4.73 eV from the valence band's edge.", "In Se_N(-1), Se has left its site.", "In Se_N(-2), Se has left its site.", "Se_N(-2) is never the lowest charge (a negative U), by at least 0.15 eV: -1 and -3 are equal at 4.58 eV from the valence band's edge, though their lowest states and its own aren't all on one kind of site."]}, "run_times": ["HSE06 relaxation and search for lower electronic states in our DFT code, 4 runs (168 atoms): 16 to 34 s each on one H200.", "HSE06 in our DFT code: both charges' relaxations, the points of both curves, and the searches for lower electronic states (168 atoms): 145 s on one H200.", "HSE06 relaxation of the perfect supercell, and band edges in the primitive cell, in our DFT code (168 atoms): 27 s on one H200.", "HSE06 electron–phonon couplings with the band edges in our DFT code (168 atoms): 94 s on one H200.", "DD-r²SCAN in our DFT code: both charges' relaxations, the points of both curves, and the searches for lower electronic states (168 atoms): 169 s on one H100.", "DD-r²SCAN relaxation of the perfect supercell, and band edges in the primitive cell, in our DFT code (168 atoms): 17 s on one H200.", "HISS in our DFT code: both charges' relaxations, the points of both curves, and the searches for lower electronic states (168 atoms): 200 s on one H200.", "HISS relaxation of the perfect supercell, and band edges in the primitive cell, in our DFT code (168 atoms): 37 s on one H200.", "r²SCAN in our DFT code: both charges' relaxations, the points of both curves, and the searches for lower electronic states (168 atoms): 511 s on 32 vCPUs (AMD EPYC).", "r²SCAN relaxation of the perfect supercell, and band edges in the primitive cell, in our DFT code (168 atoms): 12 s on 32 vCPUs (AMD EPYC)."]}